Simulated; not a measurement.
{"formula": "LiFe(AsO4)(CO3)", "space_group": "P1", "property": "orbital make-up of the electronic states", "method": {"name": "r²SCAN+U (U = 2.5 eV on Fe), with Löwdin's projections of the states", "program": "our DFT code", "known_error": "In our tests on eleven compounds of Cr to Ni, VASP's U, which acts on other orbitals than our DFT code's, gave the d states 1 to 9 points more of the valence edge, in one made the lowest empty state another band's, and moved the d states' centre up by up to 0.4 eV and the anion's p down by up to 0.6 in the five where those were compared, while another choice of orbitals often changes a share by 10 to 60% of itself."}, "notes": ["Our DFT code projects the states on free atoms' orbitals, made orthogonal by Löwdin's method, and our own script averages over energy, so counts and shares are approximate.", "A shell's centre is the mean energy of the middle 80% of its filled states, over all its element's atoms, and its marks are the means around their 10% and 90% points. Its count includes its share of the bonds, so a formally empty shell has one too.", "What a shell has below the lowest energy that is counted, as in the 2s bands of N, O and F, is left out, so its count can be short.", "Energies are from the valence-band top, and states are counted down to −12 eV, or −17 for As 4s. A shell may have gaps between its marks, so its centre is a mean and needn't be a level. Weight in a distant band can pull a mark far out, and the centre too.", "The U lowers the filled states of the shell that it acts on and raises the empty ones, so these figures depend on its size.", "The shares of the highest filled and the lowest empty state are means over any states that are degenerate with them. Those within 0.3 eV can differ, since a flatter band nearby can outweigh that state.", "The rest of the states lies in shells that aren't named, such as most elements' outer s, or in no orbital, as between the atoms. Most metals' empty p shells aren't projected on, so their neighbours' counts and shares take in part of that weight.", "The remaining notes are on the crystal's structure and ground state.", "In our tests on oxides, the gap in r²SCAN with a U missed measured ones by 0.5 eV on average, and was about as often too wide as too narrow.", "r²SCAN+U can choose the wrong magnetic order, or give one to a crystal that really has none."], "caution": "The crystal's structure or ground state is in some doubt; see the notes after the results.", "structure": {"cell": {"a": 5.114, "b": 6.465, "c": 8.585, "alpha": 95.74, "beta": 94.38, "gamma": 94.13}, "sites": [["Li", "1a", 0, 0, 0], ["Li", "1a", 0.3749, 0.5686, 0.4681], ["Fe", "1a", 0.4495, 0.7658, 0.8719], ["Fe", "1a", 0.8224, 0.2491, 0.5522], ["C", "1a", 0.3972, 0.7657, 0.1583], ["C", "1a", 0.9303, 0.265, 0.283], ["As", "1a", 0.3492, 0.2568, 0.7874], ["As", "1a", 0.9137, 0.7704, 0.6377], ["O", "1a", 0.0295, 0.304, 0.7414], ["O", "1a", 0.0989, 0.3295, 0.4018], ["O", "1a", 0.1972, 0.7458, 0.0552], ["O", "1a", 0.231, 0.7086, 0.6739], ["O", "1a", 0.3352, 0.0592, 0.9012], ["O", "1a", 0.3782, 0.7428, 0.2984], ["O", "1a", 0.4889, 0.1804, 0.6213], ["O", "1a", 0.5039, 0.4732, 0.8843], ["O", "1a", 0.6169, 0.8086, 0.1012], ["O", "1a", 0.6976, 0.2196, 0.3267], ["O", "1a", 0.7301, 0.5562, 0.5552], ["O", "1a", 0.7914, 0.852, 0.8114], ["O", "1a", 0.9125, 0.957, 0.5177], ["O", "1a", 0.9828, 0.2435, 0.1451]], "relaxed_in": "r²SCAN+U (U = 2.5 eV on Fe)", "starting_structure": "a calculated one from the Alexandria database"}, "values": {"filled_shells": {"Fe 3d": {"electrons_per_atom": 5.6, "centre_eV": -5.62, "lower_mark_eV": -7.3, "upper_mark_eV": -1.8}, "C 2p": {"electrons_per_atom": 1.3, "centre_eV": -5.96, "lower_mark_eV": -6.9, "upper_mark_eV": -4.8}, "As 4s": {"electrons_per_atom": 0.5, "centre_eV": -8.67, "lower_mark_eV": -9.0, "upper_mark_eV": -6.1}, "As 4p": {"electrons_per_atom": 1.2, "centre_eV": -4.7, "lower_mark_eV": -6.4, "upper_mark_eV": -2.3}, "O 2p": {"electrons_per_atom": 4.9, "centre_eV": -2.83, "lower_mark_eV": -6.9, "upper_mark_eV": -0.7}}, "shares_within_0.3_eV_of_the_valence_band_top_percent": {"O 2p": 85, "Fe 3d": 12, "the rest": 2}, "shares_within_0.3_eV_of_the_conduction_band_bottom_percent": {"O 2p": 92, "Fe 3d": 7, "the rest": 1}, "shares_of_the_highest_filled_state_percent": {"O 2p": 84, "Fe 3d": 13, "As 4p": 1, "the rest": 2}, "shares_of_the_lowest_empty_state_percent": {"O 2p": 92, "Fe 3d": 7, "the rest": 1}}, "ground_state": {"method": "r²SCAN+U", "program": "our DFT code", "energy_above_hull_meV_per_atom": 106, "magnetic_order": "antiferromagnetic"}, "notes_on_the_results": {"notes": ["The remaining notes are on the crystal's structure and ground state.", "The crystal's relaxation began in space group P2_1 with 22 atoms in the primitive cell, and didn't keep that symmetry.", "The electrons with a U may settle in several states, and this is the lowest that a search found in this cell."]}, "run_times": {"this_property": ["Our DFT code, r²SCAN+U single point with density of states (44 atoms, 54 k-points, 330-point k-mesh for the density of states, spin-polarised): 33 min on 16 vCPUs (Intel Xeon)."]}}